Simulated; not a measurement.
{"formula": "GdMn2O5", "space_group": "Pbam", "property": "refractive index and optical absorption", "method": {"name": "r²SCAN+U by independent particles, moved to HSE06's gap, without excitons, local fields, phonons or spin–orbit coupling", "program": "dft", "known_error": "We have no test on magnets, and in our tests on 54 other crystals with direct gaps over 1.2 eV, it missed the refractive index measured below the gap by 3% on average."}, "notes": ["In a magnet one shift for all transitions is crude, and those within an ion's own shell, which colour many such crystals, are missing. Its magnetic order, with its orbitals, has less symmetry than the given structure, and so adds to any difference between polarisations. Domains, or warmth, would average that part out. r²SCAN+U misplaces the f levels of Gd, so the transitions from or to them are unreliable.", "The onsets share the error of HSE06's gap. In our tests on 44 magnetic insulators of 3d metals, HSE06 missed the measured gap, mostly an edge of absorption, by 0.7 eV on average, and was usually too wide.", "The remaining notes are on the crystal's structure and ground state.", "In our tests on oxides, the gap in r²SCAN with a U missed measured ones by 0.5 eV on average, and was about as often too wide as too narrow.", "r²SCAN+U can choose the wrong magnetic order, or give one to a crystal that really has none."], "values": {"refractive_index_at_long_wavelengths": 2.28, "electronic_permittivity": 5.18, "refractive_index_at_589_nm": 2.38, "refractive_index_at_589_nm_by_polarisation": {"along a": 2.26, "along b": 2.41, "along c": 2.44}, "birefringence_at_long_wavelengths": 0.165, "birefringence_at_589_nm": 0.18, "abbe_number": 17, "onset_of_direct_absorption_at_1_per_μm_eV": 3.38, "onset_above_band_gap_eV": 0.3, "onset_of_direct_absorption_at_10_per_μm_eV": 3.7, "direct_absorption_at_589_nm_per_μm": 0, "efficiency_of_an_ideal_solar_cell_0.5_μm_thick_by_direct_absorption_percent": 2.1}, "structure": {"cell": {"a": 7.352, "b": 8.552, "c": 5.701}, "sites": [["Gd", "4g", 0.1388, 0.3281, 0], ["Mn", "4e", 0, 0, 0.2558], ["Mn", "4h", 0.0881, 0.6501, 0.5], ["O", "4f", 0, 0.5, 0.2741], ["O", "4g", 0.1605, 0.0542, 0], ["O", "4h", 0.1513, 0.0657, 0.5], ["O", "8i", 0.1029, 0.7943, 0.2454]], "relaxed_in": "r²SCAN+U (U = 1.7 eV on Mn)", "starting_structure": "a measured one from the Crystallography Open Database"}, "ground_state": {"method": "r²SCAN+U", "program": "dft", "energy_above_hull_meV_per_atom": 0, "magnetic_order": "antiferromagnetic"}, "notes_on_the_results": {"notes": ["Every transition is moved up by 1.32 eV, which makes the least direct gap 3.13 eV, as in HSE06. The band gap in HSE06 is 3.08 eV, and without phonons nothing is absorbed between the two.", "The transition across r²SCAN+U's least direct gap is forbidden or nearly so: its Kane energy 2|p|²/m is under 0.01 eV. The first transition at that point whose mean Kane energy is 1 eV or more lies 1.81 eV higher.", "Some polarisation reaches 1 per μm at 3.27 eV, and at 3.53 eV all of them do, a spread of 0.27 eV. By axis, it is first reached at 3.44 eV along a, 3.53 eV along b and 3.27 eV along c.", "Up to 10 eV, the mean ε₂, smoothed by 0.1 eV, has a peak of 6.4 at 5.9 eV.", "Sunlight (AM1.5G) offers 1.4 mA/cm² above the band gap of 3.08 eV, of which a film 500 nm thick on a mirror, with no reflection at its front, absorbs 0.8. With only the radiative loss of a perfect absorber with that gap, a film's efficiency would be 2.1%."]}, "run_times": {"this_property": ["HSE06 single point with band energies (64 atoms, 8 k-points, bands at 7 k-points, spin-polarised): 2.9 min on 32 vCPUs (AMD EPYC).", "r²SCAN+U single point with independent-particle optics (64 atoms, 60 k-points, 30-point k-mesh for the optics, 654 bands, k·p interpolation between the k-points, spin-polarised): 9.6 min on 16 vCPUs (AMD EPYC).", "r²SCAN+U single point with independent-particle optics (64 atoms, 60 k-points, 1 k-point for the optics, 261 empty bands, spin-polarised): 16 min on 16 vCPUs (AMD EPYC).", "Together these used 8.5 vCPU-hours."]}}